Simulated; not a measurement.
{"formula": "SrGa2O(BO3)2", "space_group": "R32", "property": "point defect", "of": {"defect": "O vacancy", "site_is_one_of": [["O", "3b", 0, 0, 0.5], ["O", "18f", 0.0384, 0.7434, 0.2685]]}, "method": {"name": "r²SCAN supercell at one k-point, searched from several starting structures in PBEsol, corrected for its size, and set against HSE06's band edges", "program": "VASP 6.6.1, with our DFT code for the band edges and the permittivity, and pydefect 0.10.1 for the correction", "known_error": "Seven anion vacancies' levels were 0.6 eV from measured ones on average; formation energies were 0.5 eV off for Schottky and Frenkel pairs, nearly all in halides, and a like calculation of neutral oxygen vacancies was 0.8 eV off."}, "notes": ["The remaining notes are on the crystal's structure and ground state.", "The gap in r²SCAN is typically 20 to 30% too narrow, by our tests."], "caution": "Some of these results are doubtful; see the notes after them.", "structure": {"cell": {"a": 4.938, "c": 24.954}, "sites": [["Sr", "3a", 0, 0, 0], ["Ga", "6c", 0, 0, 0.4301], ["B", "6c", 0, 0, 0.2659], ["O", "3b", 0, 0, 0.5], ["O", "18f", 0.0384, 0.7434, 0.2685]], "relaxed_in": "r²SCAN", "starting_structure": "a calculated one from the Alexandria database"}, "values": {"stable_charges": null, "transition_levels": null, "formation_energy_with_fermi_level_at_valence_band_top_eV": null, "formation_energy_with_fermi_level_in_mid_gap_eV": null}, "ground_state": {"method": "r²SCAN", "program": "our DFT code", "energy_above_hull_meV_per_atom": 46, "magnetic_order": "none"}, "notes_on_the_results": {"notes": ["By its imaginary polar vibration the perfect crystal would distort at 0 K, and these numbers are for the undistorted form.", "Charges from +2 to 0 were calculated, in a supercell of 48 atoms whose images lie 9.9 Å apart. There, at one mean-value k-point, away from Γ, VASP relaxed eight defect structures with PBEsol, and then, with r²SCAN, the best at each charge that the defect held. A relaxation stops, often at its first step in the second functional, once it is predicted to gain under 4 meV more in the first or 8 meV in the second, and that gain is counted. One that runs out of steps may have up to 50 meV left. The size correction (after Kumagai and Oba) uses a static permittivity taken as 5.1 to 15.9 by axis. In our DFT code's perturbation theory with r²SCAN a polar vibration is imaginary, at 61i cm⁻¹, so the crystal has no static permittivity of its own, and that vibration is taken as real and very soft.", "The band edges are HSE06's, by our DFT code, 5.7 eV apart. Aligned by the mean electrostatic potential, HSE06's valence-band top lies 0.82 eV below r²SCAN's, and its conduction-band bottom 0.38 eV above r²SCAN's, whose gap is 4.51 eV with the supercell's settings. Unless it is said below, a deep level stays put while those edges move, so its depth changes by that edge's shift.", "The defect's levels aren't settled, since the perfect crystal itself gains by the distortion that the defect sets off.", "What follows is what came out all the same, and none of it is settled. Started from the distortion around one of the defect's states, the perfect supercell falls by 0.30 eV in PBEsol, and each state's energy may hold a gain of that kind. As the Fermi level rises through the gap, the defect's charge goes from +2 to 0. (+2/0) lies 1.69 eV above the valence-band top and 4.02 eV below the conduction-band bottom. It takes more than one electron at once (negative U), and there the charge +1 lies 0.12 eV higher.", "At a charge of +2, its 2 nearest Ga (at first 1.74 Å away) move about 0.35 Å outwards. At a charge of 0, its 2 nearest Ga (at first 1.74 Å away) move about 0.45 Å inwards.", "Formation energy, not settled: −0.10 eV with the Fermi level in mid-gap (−3.47 eV at the valence-band top and −0.10 eV at the conduction-band bottom), under the conditions of growth that favour the defect most, with a chemical potential, counted from the element at 0 K, of −3.36 eV for O, in equilibrium with solid Ga₂O₃ from the Materials Project and solid GaO from our own calculations. Under the conditions that favour it least, it costs 2.26 eV more. Where the energy is below zero, the defect would form until it had moved the Fermi level. These energies put the crystal 46 meV per atom above its competing phases of other formulas, so it is taken as level with them, which narrows the chemical potentials' range or fixes them.", "At a charge of +2 the defect can capture an electron from the conduction-band bottom, which frees 3.90 eV. Its luminescence isn't settled, since its levels aren't, so these numbers are only for information. The atoms then move, by 6.0 amu^½ Å in mass-weighted distance, and give 2.36 eV to phonons, so the emission peaks at 1.54 eV. Of that relaxation, 0.71 eV is the correction for the cell's size, mostly for the ions' polarisation beyond it. The motion and its forces are only those within the cell. By the forces that set off that motion, the phonons' mean energy is 47 meV, and so the Huang–Rhys factor is 50. That makes the band 0.78 eV wide at half its height in the cold, and 0.92 eV at 300 K. The two states' parabolas cross 0.25 eV up, which is the classical barrier to capture without light. Any error in HSE06's gap passes into these energies. This capture is at the level (+2/+1), 1.81 eV above the valence-band top and 3.90 eV below the conduction-band bottom. That isn't among the levels above, since the state at a charge of +1 misses being stable by 0.12 eV where it comes nearest. In that state, with one unpaired electron and 51% of the atoms' spin on two Ga, its 2 nearest Ga (at first 1.74 Å away) move about 0.15 Å inwards.", "It didn't settle on every site, so a lower one may have been missed. No run was made at a negative charge, since the search stops where PBEsol shows no level of the defect's own for more electrons, so such a state isn't ruled out.", "The remaining notes are on the crystal's structure and ground state.", "Another structure of this formula, a measured one (COD 6000027) in space group Cmcm, lies 40 meV per atom below the crystal."]}, "run_times": {"this_property": ["Our DFT code, r²SCAN single point (12 atoms, 64 k-points): 9 s on 4 vCPUs (Intel Xeon).", "Our DFT code, HSE06 single point (12 atoms, 32 k-points): 22 s on 16 vCPUs (Intel Xeon).", "Our DFT code, r²SCAN single point with band energies (12 atoms, 108 k-points, bands at 4 k-points): 12 s on 4 vCPUs (Intel Xeon).", "Our DFT code, r²SCAN DFPT Γ-point phonons, permittivity and Born charges with their ground state (12 atoms, 64 k-points, further k-points of its own for the field's response): 16 s on 16 vCPUs (AMD EPYC).", "pydefect, finite-size charge corrections, 9 runs: 2 to 3 s each on 4 vCPUs (AMD EPYC), summing to 19 s.", "Its runs, timed or not, include those on the perfect crystal, and any on an element, but not those behind its hull of competing phases."]}}